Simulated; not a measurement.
{"formula": "MoAl6", "space_group": "Cmcm", "property": "optical response and colour of a metal", "method": {"name": "r²SCAN", "program": "dft", "known_error": "In our tests on 21 metals, its reflectance near 633 nm missed the measured one by 4 percentage points in the median, but by 19 to 28 in copper, TiN and AuAl₂, and in an earlier test by 38 in VN."}, "notes": ["The spectrum is that of independent particles, without local fields or spin–orbit coupling. The free electrons' damping isn't calculated, but taken as 0.1 eV. The transitions between bands are smeared by 0.1 eV, and their lifetimes, which would smooth peaks and dips, are left out.", "A reflectance is a flat surface's at normal incidence, and the colour is that of its mirror reflection in daylight. They and ε are means over polarisations. The film is free-standing and has that mean ε, and the sunlight is AM1.5G. The sphere is far smaller than the wavelength, and a value for a range is a mean over photon energy.", "The lowest plasmon is taken as the first energy at which ε₁ rises through zero with an ε₂ under 2, or under 5 if that zero is sharp. The strongest peak of energy loss can lie far higher. Over 8 eV ε₁ often grazes zero, so the plasmon can be many eV wide, and another zero could have counted. Its energy hasn't been tested against measurement."], "structure": {"cell": {"a": 7.665, "b": 6.755, "c": 8.981}, "sites": [["Mo", "4c", 0, 0.0483, 0.25], ["Al", "8e", 0.1745, 0, 0], ["Al", "8f", 0, 0.374, 0.1036], ["Al", "8g", 0.1801, 0.7124, 0.25]], "relaxed_in": "r²SCAN", "starting_structure": "a calculated one from the Alexandria database"}, "values": {"unscreened_plasma_energy_of_free_electrons_eV": 3.33, "least_unscreened_plasma_energy_over_polarisations_eV": 3.01, "polarisation_of_plasmon_and_onset": "along c", "lowest_plasmon_eV": 17.39, "interband_onset_eV": null, "reflectance_percent": {"450 nm": 56, "550 nm": 53, "633 nm": 54, "650 nm": 54}, "permittivity_at_633_nm": {"ε1": 16, "ε2": 27}, "interband_ε2": {"0.5 eV": 37, "0.75 eV": 35, "1 eV": 27, "1.25 eV": 20, "1.5 eV": 17, "2 eV": 26, "3 eV": 31, "5 eV": 11}, "colour_CIELAB": {"L*": 78, "a*": 1, "b*": -2, "C*": 2}, "sunlight_absorbed_by_an_opaque_piece_percent": 46, "daylight_through_a_10_nm_film_percent": 15, "width_of_hyperbolic_range_eV": 0.0, "absorption_of_a_small_sphere_in_water_um2_per_um3": {"400 to 700 nm": 7.0, "700 to 1350 nm": 3.9}, "mean_interband_ε2_from_800_to_2500_nm": 27}, "ground_state": {"method": "r²SCAN", "program": "dft", "energy_above_hull_meV_per_atom": 120, "magnetic_order": "none"}, "notes_on_the_results": {"notes": ["The free electrons' plasma energy is 3.33 eV (3.2 along a, 3.0 along b and 3.7 along c). The plasmon is given for light polarised along c, where the crystal conducts best. That polarisation's ε₁ first rises through zero at 1.02 eV, but with an ε₂ of 30 that is too damped to count as a plasmon. The lowest zero that is sharp, or has little loss, is the plasmon at 17.39 eV.", "Up to 8 eV, the mean ε₂ of the transitions between bands has a local peak of 34 at 3.2 eV. For light polarised along c, the ε₂ of the transitions between bands is already over 1 at 0.3 eV, the lowest energy that is looked at, so no onset is given. A clear window, in which it stays under 1 just above the plasmon, is looked for only where the plasmon lies under 5 eV.", "At 633 nm, depending on the polarisation, it reflects 54% along a, 52% along b and 56% along c, a contrast of 4 points.", "Between 0.5 and 5 eV, a small sphere of it in water absorbs with its most prominent peak at 1.28 eV, where its cross-section for each volume is 4.9 μm² per μm³ and ε is 5.1 + 22i for the polarisation that absorbs most. By 5 eV that cross-section has risen further, to 38. The sphere's plasmon needs ε₁ near −3.5 and a small ε₂.", "From 0.47 eV to 1.01 eV, ε₁ is negative for one polarisation and positive for another, and that is the widest of several such stretches. But to count as hyperbolic it has to be larger in size than ε₂ in both, and no such range is 0.05 eV wide. Within that stretch it comes nearest at 0.76 eV, where ε is 6.1 + 38i along a, 19 + 23i along b and −13 + 50i along c."]}, "run_times": {"this_property": ["r²SCAN single point with independent-particle optics (14 atoms, 288 k-points, 144-point k-mesh for the optics, 114 bands, k·p interpolation between the k-points): 2.8 min on 4 vCPUs (Intel Xeon)."]}}